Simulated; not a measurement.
{"material": "amorphous Ge₂₀Sb₁₂Se₆₈", "nominal_atomic_percent": {"Ge": 20.0, "Sb": 12.0, "Se": 68.0}, "how_its_cells_were_made": "A learned potential (a NEP) cooled 6 melts of about 100 atoms (starting temperature 1200 K) at 0.7 K/ps, under 0.3 GPa, and another, PET-MAD, annealed them. VASP, in r²SCAN+rVV10 without spin, then relaxed each glass's atoms and volume at 0 K. The melts were cooled under a load, which was chosen to bring six trial glasses near their measured densities. So fast a quench leaves more disorder than a real glass has, and the composition may really crystallise or unmix.", "cell": "Number 5 of 6. One cell's values scatter about the glass's.", "atoms_in_the_cell": {"Ge": 20, "Sb": 12, "Se": 68}, "structure": {"method": "A learned potential's quench, last relaxed in r²SCAN+rVV10 by our DFT code.", "cubic_cell_side_angstrom": 14.593, "positions_angstrom": {"Ge": [[5.41, 14.48, 8.22], [0.04, 0.32, 8.36], [10.09, 4.43, 9.47], [11.42, 2.14, 0.23], [3.78, 1.89, 13.67], [9.16, 4.77, 1.17], [7.33, 5.22, 3.53], [11.34, 8.6, 2.01], [8.71, 10.89, 12.57], [12.08, 4.53, 7.3], [4.84, 6.07, 5.83], [6.27, 13.51, 4.77], [6.53, 8.67, 11.39], [2.21, 13.74, 1.01], [8.76, 13.71, 7.32], [4.65, 6.62, 9.4], [14.32, 12.72, 6.11], [0.26, 7.39, 2.5], [9.91, 13.8, 13.93], [9.15, 11.08, 4.92]], "Sb": [[13.93, 12.48, 13.48], [14.19, 0.72, 3.5], [3.23, 9.39, 4.26], [2.97, 8.52, 0.02], [8.24, 0.97, 10.38], [4.1, 2.45, 10.32], [0.51, 11.06, 10.08], [13.11, 4.94, 14.48], [1.48, 7.42, 11.26], [1.89, 4.56, 0.46], [0.9, 3.6, 6.09], [12.56, 7.58, 9.81]], "Se": [[5.72, 2.4, 12.4], [0.18, 12.77, 3.78], [1.53, 13.2, 7.62], [3.83, 14.11, 13.92], [0.94, 2.5, 8.48], [8.48, 3.53, 10.88], [10.54, 0.38, 12.06], [7.23, 12.75, 12.25], [6.37, 3.29, 4.53], [12.42, 3.45, 1.93], [0.86, 13.92, 11.9], [5.85, 5.35, 7.86], [5.5, 14.06, 2.6], [9.17, 2.84, 14.44], [8.2, 0.18, 5.25], [13.21, 6.59, 7.47], [10.55, 5.97, 14.06], [13.62, 14.59, 10.52], [12.22, 3.36, 9.38], [9.12, 8.35, 2.8], [13.92, 5.94, 11.38], [4.2, 4.17, 4.55], [13.5, 10.55, 6.64], [4.16, 8.03, 2.27], [12.83, 11.23, 8.78], [7.76, 9.47, 9.5], [9.72, 4.61, 7.11], [4.57, 8.96, 8.82], [10.53, 11.47, 13.92], [0.38, 8.1, 0.26], [9.73, 8.78, 5.03], [6.42, 1.98, 8.42], [3.78, 14.44, 9.94], [2.56, 5.59, 9.75], [1.25, 11.65, 0.45], [7.49, 9.04, 13.49], [7.58, 13.68, 14.38], [3.0, 7.47, 6.09], [4.45, 9.81, 11.01], [12.95, 14.58, 6.69], [3.72, 2.89, 1.22], [1.51, 5.44, 2.95], [13.0, 3.45, 5.42], [10.21, 6.62, 10.35], [1.72, 1.65, 4.62], [0.88, 8.68, 9.07], [12.74, 2.84, 12.99], [2.09, 2.64, 12.24], [10.03, 11.89, 2.83], [10.05, 0.67, 8.52], [6.96, 5.58, 1.19], [6.63, 7.15, 4.71], [10.21, 11.9, 6.86], [4.4, 14.08, 6.11], [11.17, 8.27, 14.23], [12.59, 6.83, 2.99], [6.99, 12.75, 8.59], [0.67, 9.24, 3.93], [6.01, 6.38, 11.33], [9.65, 4.64, 3.47], [3.27, 13.27, 3.1], [11.24, 14.57, 1.15], [3.6, 6.12, 13.87], [13.77, 10.22, 12.16], [0.49, 0.78, 1.03], [9.75, 10.17, 10.6], [6.77, 11.17, 4.92], [12.08, 10.79, 2.71]]}}, "density": {"method": "The volume that VASP's r²SCAN+rVV10 gave after the learned potential's quench.", "known_error": "It was about 4% under the measured density in 32 chalcogenide glasses and films.", "g_per_cm3": 4.43}, "thermal_conductivity": {"method": "Calculated by the harmonic theory of Allen and Feldman, in r²SCAN+rVV10 without spin, by our plane-wave PAW DFT code. That relaxed the cell's atoms again at its volume, to 0.003 eV/Å, and found its force constants by perturbation theory, at 300 eV and Γ. They were interpolated to 4×4×4 wavevectors, with the long-ranged forces of the Born charges. A mode's diffusivity sums its couplings to the others by the heat flux, and we gave that sum's delta function a Gaussian's standard deviation of 0.37 meV, which is four spacings of the lower half of the modes. The modes have Bose–Einstein statistics, and the structure is frozen at every temperature. Anharmonicity, the long free paths of sound waves, any electrons' heat and a film's interfaces are left out.", "known_error": "It usually reads low, and it failed its check on changes. For about 35 chalcogenide glasses and films at room temperature, it gave a median of about 0.75 of the measured value, and 0.6 to 1.15 for eight in ten. Most bulk selenides read about 0.7, as did Ge₂Sb₂Te₅, the best-measured film, while one laboratory's films and two Te-rich glasses mostly read high. It followed the changes among bulk Ge–Ga–Se glasses, but among like tellurides it did worse than assuming none. Other temperatures are unchecked, and many such glasses soften or crystallise below 600 K.", "cautions": ["Some of these results are doubtful; see the notes after them."], "at_300_k_w_per_m_k": 0.138, "along_x_y_and_z_at_300_k_w_per_m_k": [0.124, 0.135, 0.154], "by_temperature_w_per_m_k": {"100 K": 0.124, "150 K": 0.131, "200 K": 0.135, "250 K": 0.137, "300 K": 0.138, "400 K": 0.139, "500 K": 0.139, "600 K": 0.14}, "notes_on_the_results": {"cautions": ["In this cell, some interpolated modes away from Γ are imaginary, and are left out."]}}, "dielectric_response": {"method": "Perturbation theory in r²SCAN+rVV10 by our DFT code, on one shifted k-point, with the ions' part from the harmonic modes at Γ. One soft mode can dominate that part in a cell.", "known_error": "These weren't checked against measurements, and defect levels in a quenched cell's gap can inflate them. In 99 chalcogenide cells the electronic constant was a median 6% above that of a method in VASP, and the static one 9%.", "electronic_dielectric_constant": 6.77, "static_dielectric_constant": 11.4, "mean_born_charges_e": {"Ge": 2.42, "Sb": 2.6, "Se": -1.17}}, "run_times": ["r²SCAN+rVV10 relaxation, perturbation theory with a field and Allen–Feldman sums in our DFT code (100 atoms): 1,111 s on 16 vCPUs (AMD EPYC)."]}